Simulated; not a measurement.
{"film": "amorphous In–Zn oxide (In:Zn = 2:1)", "defect": "an oxygen vacancy", "method": "Plane-wave PAW DFT in VASP 6.6.1, with the potentials In_d, Ga_d_GW, Zn, O and H, at 450 eV, in a periodic amorphous cell of about 72 metal atoms, made self-consistent at the one k-point (¼, ¼, ¼). Each run begins with a rough one in PBEsol, which in a charged cell gives a BRMIX warning, as it starts from neutral atoms. Every run is a single point at a structure that r²SCAN relaxed in our DFT code, in a cell that a learned potential had quenched. A defect's structure is a minimum from a search about one site. It needn't be the lowest there, nor its charge the stable one. The cell has one defect for about 100 O, and a uniform background cancels any charge. Its O are matched to the perfect film's by the least movement, which also names any vacant site, and a distance from the defect is from the nearest of that site and its H. r²SCAN and LAK are meta-GGAs, and HSE06 is a screened hybrid. A quadrupole coupling, as NMR sees it, is C_Q = eQV_zz/h, where V_zz is the largest principal value in size of the electric field gradient at the nucleus, with the atoms at rest and no spin. η is that tensor's asymmetry, from 0 to 1, and near 1 the sign of C_Q means little. Q is 2.85783 for ²H, −25.58 for ¹⁷O, 772 for ¹¹⁵In, 107 for ⁷¹Ga and 122 for ⁶⁷Zn, in mb (Pyykkö, Mol. Phys. 116, 1328, 2018), the last good to 8%. The cores are frozen, so their polarisation is left out. The atoms described are any H, any hydroxyl's O, the nearest metal to any H on metal and, where electrons are trapped, the nearby metal or pair of metals whose spheres gain most s electrons in r²SCAN. Beside an H, those must also match the metals that hold the electrons in our DFT code. If that leaves no O or no metal, the most changed one is added, which is that within 4 Å whose 1s level the defect moves most, up or down. In, Ga and Zn count as bonded to O within 2.65, 2.35 and 2.5 Å, and to H within 2.45, 2.2 and 2.25, and H to O within 1.3.", "film's_making": "The film is modelled by 8 cubic, periodic and stoichiometric cells of 168 atoms, with no surface and no hydrogen of their own. A learned potential cooled each from a melt, at 30 K/ps from 1,900 to 700 K, at no pressure. Most compositions were cooled more slowly, but those like this one then tend to crystallise. r²SCAN relaxed the cells to zero pressure, though a cube keeps a shear stress of about 1 GPa, and aged them: it put a vacancy (neutral, and +2) or a proton at each O, or a hydride beside each metal atom, relaxed, undid that and relaxed again, and kept any form that was over 0.04 eV lower with no O–O or metal–metal bond. A wider search can still find lower ones. A sputtered or ALD film isn't made so, and its structure may differ.", "known_errors": "Against PySCF's r²SCAN with all electrons in 11 small molecules, the gradients at In, Ga and Zn were on average 10 to 12% too small with the usual potentials, and 2 to 4% with semicore ones, which free the next s and p shells. With either they were about 4% too small at O, and 3% too large at H. In four cells of amorphous InGaZnO₄, semicore potentials raised In's by 10%, Ga's by 9% and Zn's by 4%. No value here is corrected for that. In five defects' cells with the usual potentials, a cutoff of 600 eV or four k-points moved an element's in r²SCAN by under 1% on average. No larger cell was tried, and no second code has repeated a film.", "lab_check": "Against seven measured couplings of Zn, Ga and O in crystalline oxides and hydroxides, r²SCAN's median miss was 20%, which misses our bar of 15%, LAK's 20% and HSE06's 18%. r²SCAN's were 20 to 26% too small at three Ga, 43% at the one Zn, and up to 17% too large at three O. With semicore potentials, which we tried afterwards, its median miss was 18%. We found none at In or H, or in a film.", "series": "Quadrupole couplings: oxygen vacancies in amorphous In–Zn oxide (In:Zn = 2:1)", "cell": {"name": "cell 8, site 105", "atoms_with_no_defect": "In48 Zn24 O96", "side_Å": 13.08, "film's_density_g/cm³": 6.48}, "charge": "+2", "metals_about_the_vacant_site_in_the_perfect_film": "In4", "atoms_within_4_Å_of_the_defect_or_described_below,_by_their_numbers_in_this_cell,_xyz_in_Å": "the vacant site: 0.00 0.00 0.00; In 2: -0.18 -1.52 -1.38; O 160: 0.53 0.59 2.14; In 10: -1.37 1.35 1.22; O 153: -0.11 0.33 -2.33; O 142: 1.67 -1.79 -0.44; In 42: 2.23 -0.39 1.14; O 78: -0.42 2.57 -0.12; In 20: 1.00 1.94 -1.45; O 124: 2.50 0.83 -0.49; O 122: -2.25 -1.50 -0.68; O 85: -2.09 -0.38 2.17; O 157: 0.14 -2.24 2.39; O 149: -2.96 1.49 -0.27; In 33: -1.90 -2.41 1.28; O 82: -0.50 -3.43 -0.05; In 18: -0.49 -0.63 3.66; Zn 57: -1.97 2.83 -1.62; In 45: 1.45 -3.46 0.90; In 3: -3.50 0.05 -1.67", "nuclei": [{"nucleus": "¹⁷O of atom 142", "is": "the most changed O within 4 Å", "neighbours_(and_how_many_O_each_metal_has)": "In at 2.09 Å (5 O), In at 2.15 Å (6 O), In at 2.18 Å (5 O), In at 2.31 Å (6 O)", "from_the_defect_Å": 2.48, "in_the_perfect_film": "In at 2.14 Å (6 O), In at 2.14 Å (6 O), In at 2.16 Å (6 O), In at 2.26 Å (6 O)", "moved_from_there_Å": 0.24, "in_the_perfect_film_in_r²SCAN": {"C_Q_MHz": 1.63, "η": 0.42}, "C_Q_MHz": {"r²SCAN": 2.6, "LAK": 2.55, "HSE06": 2.66}, "η": {"r²SCAN": 0.86, "LAK": 0.82, "HSE06": 0.88}}, {"nucleus": "¹¹⁵In of atom 10", "is": "the most changed metal within 4 Å", "neighbours": "O at 2.05, 2.07, 2.09, 2.18 and 2.24 Å; nearest metal Zn at 2.90 Å", "from_the_defect_Å": 2.28, "in_the_perfect_film": "O at 2.10, 2.13, 2.15, 2.16, 2.22 and 2.24 Å; nearest metal Zn at 2.92 Å", "moved_from_there_Å": 0.22, "in_the_perfect_film_in_r²SCAN": {"C_Q_MHz": 185, "η": 0.35}, "C_Q_MHz": {"r²SCAN": -221, "LAK": -218, "HSE06": -234}, "η": {"r²SCAN": 0.14, "LAK": 0.12, "HSE06": 0.13}}], "other_atoms_within_4_Å": {"columns": "the atom (and its neighbours), its distance from the defect in Å, C_Q in MHz in the perfect film in r²SCAN, the same here in r²SCAN, LAK and HSE06, and η here in r²SCAN", "rows": ["In 2 (5 O, was 6 O) 2.06 -297 165 163 175 0.72", "O 160 (In4) 2.28 -1.16 2.83 2.69 2.94 0.24", "O 153 (In3) 2.35 3.80 4.90 4.43 5.24 0.77", "In 42 (5 O, was 6 O) 2.54 -86 276 273 289 0.39", "O 78 (In2Zn2) 2.61 -3.50 3.78 3.50 3.95 0.48", "In 20 (6 O) 2.62 166 -211 -211 -223 0.75", "O 124 (In3Zn) 2.68 3.24 4.76 4.52 4.99 0.30", "O 122 (In3Zn) 2.79 2.54 2.95 2.84 3.04 0.14", "O 85 (In4) 3.04 -2.35 2.35 2.18 2.47 0.82", "O 157 (In4) 3.28 1.89 2.21 2.07 2.32 0.45", "O 149 (In2Zn2) 3.32 -1.97 2.79 2.62 2.92 0.60", "In 33 (6 O) 3.33 191 209 206 221 0.31", "O 82 (In3Zn) 3.46 2.82 2.40 2.28 2.49 0.67", "In 18 (6 O) 3.75 120 -134 -133 -142 0.61", "Zn 57 (5 O) 3.81 -21.6 -18.0 -18.4 -18.6 0.93", "In 45 (6 O) 3.86 214 195 192 204 0.91", "In 3 (5 O) 3.87 -161 -189 -187 -202 0.41"]}, "run_times": ["r²SCAN ground state, with core levels and field gradients, in VASP, 2 runs (167 to 168 atoms): 753 to 854 s each on 16 vCPUs (AMD EPYC).", "LAK ground state, with core levels and field gradients, in VASP (167 atoms): 599 s on 16 vCPUs (Intel Xeon).", "HSE06 ground state, with core levels and field gradients, in VASP (167 atoms): 2,557 s on 16 vCPUs (Intel Xeon)."]}